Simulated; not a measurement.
{"material": "amorphous Ge₂Sc₂O₇ on Si", "family": "amorphous insulators on silicon, germanium and other cubic channels", "design": {"channel": "Si", "host": "Sc", "guest": "Ge", "share": 0.5, "nitrogen": 0}, "what": "band alignment of amorphous Ge₂Sc₂O₇ and Si(001), as the mean of 10 stacks", "method": "A stack is periodic, with two abrupt interfaces on Si(001), and has no native oxide, interlayer, hydrogen or fixed charge. The insulator has just enough extra anions to take the electrons of the faces' cut bonds. The insulator was melted and quenched between the faces by the learned potential PET-MAD, with every mass set to 25 u, under restraints that keep the channel whole, its back bonds free of anions, the anions apart and the film unpolarised. Then r²SCAN relaxed it for up to about eight steps at one k-point, with the channel's inner planes held, and lined up the two sides by the potentials at their atoms. The insulator's edges are medians over 6 cells of the glass alone, which PET-MAD quenched and r²SCAN relaxed. They are from PBE0 with 1/ε∞ of exact exchange, in one snapshot of PET-MAD's zero-point and 300 K vibrations. The channel's edges are HSE06's at r²SCAN's lattice, with the valence edge raised as spin–orbit coupling raises r²SCAN's. The code is our DFT code, but for the channel's lattice and spin–orbit shift and the glass's ε∞, which are VASP's. The optical permittivity is from r²SCAN in VASP.", "check_against_measurements": {"summary": "This method failed its check, against internal photoemission from one group on 12 channels and photoemission from seven groups on silicon. Between channels, a change in the insulator's conduction edge over the channel's valence edge was 0.68 eV off (root mean square), where 0.5 was allowed and predicting no change gives 0.70. A change of insulator was 0.69 eV off for electrons, against 0.64, and 0.87 for holes, against 0.92. Without silica, both were about twice as far off as predicting no change. Against internal photoemission, the conduction edges of insulators other than silica lay 0.5 eV too low on silicon, on average, and 0.5 eV too high on germanium. Barriers for holes were 0.7 eV too high on average, and Al₂O₃'s and HfO₂'s on silicon 0.9 to 2.3 eV too high. Nine of the alloy channels weren't compared, SiGe among them. The channel's gap, which the barrier for electrons subtracts, is unchecked, as are the density, the permittivity and the bonds.", "properties": {}}, "caveats": ["The potential feels no long-range field, and it sets where the ions near the interface end up, and so the interface's dipole. Melting eight pairs again in r²SCAN moved their mean barriers by up to 0.7 eV, and the standard errors leave that out.", "A stack has a gap if r²SCAN gives it over 0.3 eV at its one k-point. The others are averaged in, and the mean is unsound if they are the majority.", "By our own rule, a cell is partly crystallised if its cations' strongest Bragg peak is over half a perfect crystal's. Glassy ones have 0.15 to 0.4 of it, and some lie between.", "The hybrid's gaps of these glasses can miss those of real films by about 2 eV either way. Silica's is 9.9 eV against a measured 8.9 (Afanas'ev and Stesmans, 2000)."], "against_photoemission": "This very pair wasn't compared. In the check's LaScO₃ on Si, the insulator's conduction edge over the channel's valence edge is 0.18 eV below one group's measured value, and the barrier for holes is within 0.1 eV of what follows from that group's gap of the insulator. In the check's Sc₂O₃ on Si, the insulator's conduction edge over the channel's valence edge is 0.33 eV below one group's measured value, and the barrier for holes is 0.51 eV above what follows from that group's gap of the insulator. This design may miss by another amount.", "percent_of_stacks_with_a_gap": 60.0, "channel_gap_ev": 1.117, "values": {"electron_barrier_ev": 1.202, "hole_barrier_ev": 3.672, "insulator_gap_ev": 5.991, "density_g_cm3": 3.798, "optical_permittivity": 3.318}, "standard_errors_of_sampling": {"electron_barrier_ev": 0.271, "hole_barrier_ev": 0.267, "insulator_gap_ev": 0.133, "density_g_cm3": 0.033, "optical_permittivity": 0.04}, "standard_deviation_between_stacks_ev": 0.814, "with_the_glass_edges_from": {"r2scan": {"electron_barrier_ev": 0.489, "hole_barrier_ev": 2.296}, "hse06": {"electron_barrier_ev": 0.881, "hole_barrier_ev": 3.041}, "dielectric_dependent_pbe0_at_rest": {"electron_barrier_ev": 1.426, "hole_barrier_ev": 3.803}}, "partly_crystallised_but_counted_with_the_rest": {"stacks": "0 of 10", "cells_of_the_glass": "0 of 6"}, "definitions": "The barrier for holes is the channel's valence edge less the insulator's, and that for electrons is the insulator's conduction edge less the channel's. By our own rule, the glass's valence edge passes over one filled level for every 20 anions, which in oxides usually puts it 0.2 to 0.7 eV under the highest, and with nitrogen can put it further. Its conduction edge passes over up to as many empty levels that are spread over fewer than ten atoms.", "run_times": ["r²SCAN and HSE06 on the channel's crystal in our DFT code (8 atoms): 26 s on 16 vCPUs (Intel Xeon).", "melt, quench and vibrations of the glass with PET-MAD, 6 runs (110 atoms): 2,510 to 2,590 s each on 4 vCPUs (AMD EPYC).", "r²SCAN relaxation of the glass in our DFT code, 6 runs (110 atoms): 174 to 908 s each on 16 vCPUs (AMD EPYC, Intel Xeon).", "levels of the glass in our DFT code, once with HSE06 and twice with dielectric-dependent PBE0, 6 runs (110 atoms): 329 to 1,428 s each on 16 vCPUs (AMD EPYC).", "melt and quench of the insulator on the channel with PET-MAD, 10 runs (225 atoms): 663 to 1,598 s each on 16 vCPUs (AMD EPYC, Intel Xeon).", "r²SCAN relaxation of the stack in our DFT code, 10 runs (225 atoms): 135 to 292 s each on 16 vCPUs (AMD EPYC, Intel Xeon)."]}